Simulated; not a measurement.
{"formula": "ZnGeN2", "space_group": "Pna2_1", "property": "point defect", "of": {"defect": "N vacancy", "site": ["N", "4a", 0.0979, 0.1403, 0.393]}, "method": {"name": "r²SCAN supercell at one k-point, searched from several starting structures in PBEsol, corrected for its size, and set against HSE06's band edges", "program": "VASP 6.6.1, with our DFT code for the band edges and the permittivity, and pydefect 0.10.1 for the correction", "known_error": "Seven anion vacancies' levels were 0.6 eV from measured ones on average; formation energies were 0.5 eV off for Schottky and Frenkel pairs, nearly all in halides, and a like calculation of neutral oxygen vacancies was 0.8 eV off."}, "notes": ["The remaining notes are on the crystal's structure and ground state.", "The gap in r²SCAN is typically 20 to 30% too narrow, by our tests."], "caution": "Some of these results are doubtful; see the notes after them.", "values": {"host_band_gap_eV": 3.25, "stable_charges": [3, 1, 0, -1], "further_charges_may_be_stable": true, "transition_levels": [{"charges": "+3/+1", "above_valence_band_eV": 0.2, "below_conduction_band_eV": 3.05}, {"charges": "+1/0", "above_valence_band_eV": 2.63, "below_conduction_band_eV": 0.62}, {"charges": "0/-1", "above_valence_band_eV": 3.07, "below_conduction_band_eV": 0.18}], "formation_energy_with_fermi_level_at_valence_band_top_eV": {"+3": -0.55, "+1": -0.15, "0": 2.48, "-1": 5.55, "-2": 9.73}, "formation_energy_with_fermi_level_in_mid_gap_eV": 1.47, "growth_for_these_energies": {"chemical_potentials_from_elements_at_0_K_eV": {"N": -0.67}, "in_equilibrium_with": ["elemental Ge", "elemental Zn"]}, "unpaired_electrons": {"+3": 0, "+1": 0, "0": 1, "-1": 0}, "capture_of_a_carrier": {"charge_before": 0, "captures": "hole", "zero_phonon_line_eV": 2.63, "relaxation_energy_eV": 0.55, "mean_phonon_energy_meV": 54, "huang_rhys_factor": 10.4, "classical_barrier_to_nonradiative_capture_eV": 1.95, "emission_peak_if_radiative_eV": 2.08, "emission_width_at_300_K_eV": 0.46}}, "structure": {"cell": {"a": 5.447, "b": 6.425, "c": 5.187}, "sites": [["Zn", "4a", 0.0837, 0.1245, 0], ["Ge", "4a", 0.0766, 0.6254, 0.0009], ["N", "4a", 0.0661, 0.61, 0.3596], ["N", "4a", 0.0979, 0.1403, 0.393]], "relaxed_in": "r²SCAN", "starting_structure": "a measured one from the Crystallography Open Database"}, "ground_state": {"method": "r²SCAN", "program": "our DFT code", "energy_above_hull_meV_per_atom": 0, "magnetic_order": "none"}, "notes_on_the_results": {"notes": ["Charges from +3 to −3 were calculated, in a supercell of 64 atoms whose images lie 9.9 Å apart. There, at one k-point, VASP relaxed 20 defect structures with PBEsol, and then, with r²SCAN, the best at each charge that the defect held. A relaxation stops, often at its first step in the second functional, once it is predicted to gain under 4 meV more in the first or 8 meV in the second, and that gain is counted. One that runs out of steps may have up to 50 meV left. The size correction (after Kumagai and Oba) uses a static permittivity of 9.6 to 10.5 by axis. Of two sites it is on the one that is lowest at a charge of +3, by 0.25 eV in PBEsol. Its other charges were started only there, and on another site its levels may differ.", "Aligned by the mean electrostatic potential, HSE06's valence-band top lies 0.63 eV below r²SCAN's, and its conduction-band bottom 0.28 eV above r²SCAN's, whose gap is 2.34 eV with the supercell's settings. Unless it is said below, a deep level stays put while those edges move, so its depth changes by that edge's shift.", "The level (+3/+1) takes more than one electron at once, but there the charge +2 lies 0.01 eV higher, so near that a negative U isn't shown.", "At a charge of +3, its 2 nearest Ge (at first 1.86 Å away) move about 0.4 Å outwards, and its 2 nearest Zn (at first 2.04 Å away) move about 0.35 Å outwards. At a charge of +1, its 2 nearest Ge (at first 1.86 Å away) move about 0.1 Å inwards, and its 2 nearest Zn (at first 2.04 Å away) move about 0.25 Å outwards. At a charge of 0, with one unpaired electron and 70% of the atoms' spin on two Ge and two N, its 2 nearest Ge (at first 1.86 Å away) move about 0.1 Å inwards, and its 2 nearest Zn (at first 2.04 Å away) move about 0.05 Å outwards. At a charge of −1, its 2 nearest Ge (at first 1.86 Å away) move about 0.1 Å inwards, and its 2 nearest Zn (at first 2.04 Å away) move about 0.15 Å inwards.", "By these energies the crystal can't form from N₂ at 1000 K and 1 bar (−1.03 eV for N), so the growth that needs the least of that gas is taken, whether or not it is the best.", "At a charge of 0 the defect can capture a hole from the valence-band top, which frees 2.63 eV. The atoms then move, by 3.1 amu^½ Å in mass-weighted distance, and give 0.55 eV to phonons, so the emission peaks at 2.08 eV. Of that relaxation, 0.16 eV is the correction for the cell's size, mostly for the ions' polarisation beyond it. The motion and its forces are only those within the cell. By the forces that set off that motion, the phonons' mean energy is 54 meV, and so the Huang–Rhys factor is 10. That makes the band 0.41 eV wide at half its height in the cold, and 0.46 eV at 300 K. The two states' parabolas cross 1.9 eV up, which is the classical barrier to capture without light. Any error in HSE06's gap passes into these energies. Stiff modes rule the phonons' mean energy, so the Huang–Rhys factor is a lower bound. In our tests in GaN, this method's emission peaks were 0.15 to 0.9 eV too low.", "So near the valence-band top, and at so high a charge, (+3/+1) may not lie in the gap at all, given the error of the correction for the cell's size.", "A separate search, for the crystal's doping limits, found this defect lower, with a formation energy at the valence-band top of 5.30 eV at a charge of −1, though perhaps on another site. So a stable charge or a level may be missing or wrong here.", "These numbers aren't settled, and are only for information. With the Fermi level at the valence-band top, the formation energy came out at −0.34 eV at a charge of +2 and 14.27 eV at −3.", "With the Fermi level less than 0.18 eV above the valence-band top its energy is below zero, so it would form until it had pushed the Fermi level back.", "At a charge of −2, where it isn't stable, the last carriers may be the band's own, which only so small a cell holds near the defect. The level (+3/+1) lies inside r²SCAN's own valence band, and would leave the gap if it moved with that edge to HSE06's. The level (0/−1) lies inside r²SCAN's own conduction band, and would leave the gap if it moved with that edge to HSE06's. HSE06 often makes so wide a gap too narrow, by a few tenths of an eV or, in the widest, by over 2 eV, so levels may lie further from one edge or both than is given, and one just inside the true gap may be missed. The edges' error also passes into the formation energies of charged states, and of those with a shallow or localised carrier."]}, "run_times": {"this_property": ["Our DFT code, r²SCAN single point (16 atoms, 54 k-points): 8 s on 4 vCPUs (AMD EPYC).", "Our DFT code, HSE06 single point (16 atoms, 54 k-points): 57 s on 16 vCPUs (Intel Xeon).", "Our DFT code, r²SCAN single point with band energies (16 atoms, 108 k-points, bands at 4 k-points): 30 s on 4 vCPUs (Intel Xeon).", "Our DFT code, r²SCAN DFPT Γ-point phonons, permittivity and Born charges with their ground state (16 atoms, 96 k-points, 800-point k-mesh for the field's response in a reduced basis): 14 min on 16 vCPUs (AMD EPYC).", "pydefect, finite-size charge corrections, 25 runs: 2 to 3 s each on 4 vCPUs, summing to 53 s.", "Its runs, timed or not, include those on the perfect crystal, and any on an element, but not those behind its hull of competing phases."]}}